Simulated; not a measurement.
{"series": "H on the dangling bonds in a stack of nitrided SiO₂ on 4H-SiC(11-20)", "what_changes": "the site", "about": "These values are gathered from the members' own records, and the series may have further members that aren't given here. A pair of members is compared in the methods that have both. The methods disagree on it if two put it in opposite orders, each by more than any stated margin, and it's otherwise too close to tell if one is within that margin. Signs are counted likewise. A percentage is null where the mean size is within the margin. Agreement between methods doesn't show that they're right.", "quantities": [{"quantity": "the binding energy against the free atoms or radicals, in eV, with the Fermi level at mid-gap in 4H-SiC", "methods_and_checks": ["Plane-wave PAW DFT, with waves that fade out about a cutoff of 510 eV and end at 561, the one k-point (¼, ¼, ¼) and 0.01 eV of Gaussian smearing. The meta-GGA r²SCAN and the screened hybrid HSE06 each relaxed all the atoms, at a fixed lattice. The learned potential PET-MAD proposed the forms. Each defect is in its lowest held charge, and a group such as OH is whole unless a note says otherwise. A layer's band edges are calculated apart, in the same functional on a k-mesh, and lined up by the potential at its inner atoms. They are the bulk material's, and lack a thin layer's confinement, though a monolayer's are those of the lone sheet. A crystal's have r²SCAN's shift from spin–orbit coupling, which nothing else has, and a glass's lie in the tails of its bands. Against 10 measured activation energies of H₂'s reaction with dangling bonds and of the H's loss, with zero-point terms, HSE06 was 0.35 eV off on average (16% of their size). That missed our marks, but beat predicting no change between like cases. The others' mean misses were: HISS 0.36 eV (17%), r²SCAN 0.39 eV (18%). At the Si and Ge of a channel, its barriers counted from H₂ in the gas were on average 0.33 eV too low (21%), and its energies to free an H atom 0.48 eV too high (18%). Some of the measured barriers count from H₂ dissolved in the oxide, which could move that first error by 0.1 eV (6%) either way. Those are all in Si, SiGe, SiC or SiO₂, and no other material's, passivant's or step's energy was checked. r²SCAN's anharmonic X–H stretches were on average 2.6% from 12 measured ones, some of them on free surfaces. That failed our check, as it did no better between like cases than predicting no change. Against 10 measured levels of dangling bonds at Si and SiC under SiO₂, HSE06 was 0.58 eV off on average (28% of the gap). That failed our check, as it did no better between like cases than predicting no change. On Si its +1/0 levels were on average 0.31 eV too low (28%), and its 0/−1 levels 0.13 eV too high (12%). On SiC those of a C adatom over a second-layer C, which may not be the measured centre, were 2.01 eV too high (62%). On the hollow site, which was tried afterwards, its +1/0 level was 0.43 eV too low (13%), and its 0/−1 level 0.92 eV too high (28%). Against 46 measured levels of main-group defects in bulk crystals, placed in the middle of such stacks' channels, HSE06 gave a value for 43, and was 0.13 eV off on average (7% of the gap). That missed our marks, but beat predicting no change between like cases. Against 24 measured levels of transition metals placed likewise, HSE06 was 0.18 eV off on average (13% of the gap). That passed our check. Against 9 measured levels in insulators, which are less surely assigned, HSE06 gave a value for 7, and was 0.54 eV off on average (8% of the insulator's calculated gap), mostly too low. That missed our marks, but beat predicting no change between like cases. Against 36 measured valence offsets at insulators, HSE06 was 0.73 eV off on average (36% of their size), mostly too low. That missed our marks, but beat predicting no change between like cases. HSE06's isotropic hyperfine couplings were a median of 22% from 9 measured ones. That missed our marks, but beat predicting no change between like cases."], "members": [{"member": "a dangling bond on C, backed by three Si, at H161, 0.8 Å into the 4H-SiC from interface 1, 4H-SiC(11-20) under nitrided SiO₂", "HSE06": 4.5, "HISS": 4.51, "r²SCAN": 4.37}, {"member": "a dangling bond on Si, backed by two C and one N, at H162, 0.7 Å into the 4H-SiC from interface 1, 4H-SiC(11-20) under nitrided SiO₂", "HSE06": 3.94, "HISS": 4.02, "r²SCAN": 3.97}, {"member": "a dangling bond on Si, backed by two C and one N, at H164, 0.7 Å into the 4H-SiC from interface 2, 4H-SiC(11-20) under nitrided SiO₂", "HSE06": 3.91, "HISS": 3.99, "r²SCAN": 3.94}], "agreement": {"margin": 0.05, "all methods": {"on_each_member's_sign": {"agree": 3, "disagree": 0}, "on_each_pair's_order": {"agree": 2, "disagree": 0, "too_close_to_tell": 1}}, "HISS against HSE06": {"on_each_member's_sign": {"agree": 3, "disagree": 0}, "on_each_pair's_order": {"agree": 2, "disagree": 0, "too_close_to_tell": 1}, "mean_difference": 0.0567, "mean_absolute_difference_as_percent_of_the_mean_size": 1.4, "mean_absolute_difference_in_changes_between_members_as_percent_of_their_mean_size": 11.9}, "r²SCAN against HSE06": {"on_each_member's_sign": {"agree": 3, "disagree": 0}, "on_each_pair's_order": {"agree": 2, "disagree": 0, "too_close_to_tell": 1}, "mean_difference": -0.0233, "mean_absolute_difference_as_percent_of_the_mean_size": 1.5, "mean_absolute_difference_in_changes_between_members_as_percent_of_their_mean_size": 27.1}}}, {"quantity": "the energy that passivation takes up, in eV, with atoms exchanged with their elements and the Fermi level at mid-gap in 4H-SiC", "methods_and_checks": ["Plane-wave PAW DFT, with waves that fade out about a cutoff of 510 eV and end at 561, the one k-point (¼, ¼, ¼) and 0.01 eV of Gaussian smearing. The meta-GGA r²SCAN and the screened hybrid HSE06 each relaxed all the atoms, at a fixed lattice. The learned potential PET-MAD proposed the forms. Each defect is in its lowest held charge, and a group such as OH is whole unless a note says otherwise. A layer's band edges are calculated apart, in the same functional on a k-mesh, and lined up by the potential at its inner atoms. They are the bulk material's, and lack a thin layer's confinement, though a monolayer's are those of the lone sheet. A crystal's have r²SCAN's shift from spin–orbit coupling, which nothing else has, and a glass's lie in the tails of its bands. Against 10 measured activation energies of H₂'s reaction with dangling bonds and of the H's loss, with zero-point terms, HSE06 was 0.35 eV off on average (16% of their size). That missed our marks, but beat predicting no change between like cases. The others' mean misses were: HISS 0.36 eV (17%), r²SCAN 0.39 eV (18%). At the Si and Ge of a channel, its barriers counted from H₂ in the gas were on average 0.33 eV too low (21%), and its energies to free an H atom 0.48 eV too high (18%). Some of the measured barriers count from H₂ dissolved in the oxide, which could move that first error by 0.1 eV (6%) either way. Those are all in Si, SiGe, SiC or SiO₂, and no other material's, passivant's or step's energy was checked. r²SCAN's anharmonic X–H stretches were on average 2.6% from 12 measured ones, some of them on free surfaces. That failed our check, as it did no better between like cases than predicting no change. Against 10 measured levels of dangling bonds at Si and SiC under SiO₂, HSE06 was 0.58 eV off on average (28% of the gap). That failed our check, as it did no better between like cases than predicting no change. On Si its +1/0 levels were on average 0.31 eV too low (28%), and its 0/−1 levels 0.13 eV too high (12%). On SiC those of a C adatom over a second-layer C, which may not be the measured centre, were 2.01 eV too high (62%). On the hollow site, which was tried afterwards, its +1/0 level was 0.43 eV too low (13%), and its 0/−1 level 0.92 eV too high (28%). Against 46 measured levels of main-group defects in bulk crystals, placed in the middle of such stacks' channels, HSE06 gave a value for 43, and was 0.13 eV off on average (7% of the gap). That missed our marks, but beat predicting no change between like cases. Against 24 measured levels of transition metals placed likewise, HSE06 was 0.18 eV off on average (13% of the gap). That passed our check. Against 9 measured levels in insulators, which are less surely assigned, HSE06 gave a value for 7, and was 0.54 eV off on average (8% of the insulator's calculated gap), mostly too low. That missed our marks, but beat predicting no change between like cases. Against 36 measured valence offsets at insulators, HSE06 was 0.73 eV off on average (36% of their size), mostly too low. That missed our marks, but beat predicting no change between like cases. HSE06's isotropic hyperfine couplings were a median of 22% from 9 measured ones. That missed our marks, but beat predicting no change between like cases."], "members": [{"member": "a dangling bond on C, backed by three Si, at H161, 0.8 Å into the 4H-SiC from interface 1, 4H-SiC(11-20) under nitrided SiO₂", "HSE06": -2.23, "HISS": -2.25, "r²SCAN": -2.04}, {"member": "a dangling bond on Si, backed by two C and one N, at H162, 0.7 Å into the 4H-SiC from interface 1, 4H-SiC(11-20) under nitrided SiO₂", "HSE06": -1.68, "HISS": -1.76, "r²SCAN": -1.63}, {"member": "a dangling bond on Si, backed by two C and one N, at H164, 0.7 Å into the 4H-SiC from interface 2, 4H-SiC(11-20) under nitrided SiO₂", "HSE06": -1.64, "HISS": -1.73, "r²SCAN": -1.6}], "agreement": {"margin": 0.05, "all methods": {"on_each_member's_sign": {"agree": 3, "disagree": 0}, "on_each_pair's_order": {"agree": 2, "disagree": 0, "too_close_to_tell": 1}}, "HISS against HSE06": {"on_each_member's_sign": {"agree": 3, "disagree": 0}, "on_each_pair's_order": {"agree": 2, "disagree": 0, "too_close_to_tell": 1}, "mean_difference": -0.0633, "mean_absolute_difference_as_percent_of_the_mean_size": 3.4, "mean_absolute_difference_in_changes_between_members_as_percent_of_their_mean_size": 11.9}, "r²SCAN against HSE06": {"on_each_member's_sign": {"agree": 3, "disagree": 0}, "on_each_pair's_order": {"agree": 2, "disagree": 0, "too_close_to_tell": 1}, "mean_difference": 0.0933, "mean_absolute_difference_as_percent_of_the_mean_size": 5.0, "mean_absolute_difference_in_changes_between_members_as_percent_of_their_mean_size": 25.4}}}]}